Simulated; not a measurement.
{"formula": "Ba6SeS3Br2", "space_group": "C2/m", "property": "plasma frequency and Fermi velocity", "method": {"name": "r²SCAN+rVV10", "program": "The DFT code and BoltzTraP2 26.3.1", "known_error": "In our tests on 28 metals, its plasma frequencies missed the measured ones by 13% in the median and were mostly too high, most of all in the magnets Fe and FeSn, at 1.7 and 2.6 times the measured."}, "notes": ["BoltzTraP2 interpolated the bands from 424 irreducible k-points. The sums over the Fermi surface are at 300 K, without spin–orbit coupling. The plasma frequency is Drude's, unscreened. All electrons are taken to have one mean free path λ, which isn't calculated. Correlations that make electrons heavier are left out."], "values": {"plasma_frequency_eV": 3.22, "rms_fermi_velocity_1e5_m_per_s": 6.33, "resistivity_times_mean_free_path_1e-16_ohm_m2": 30.7, "lowest_plasma_frequency_eV": 3.05, "highest_plasma_frequency_eV": 3.36, "resistivity_times_mean_free_path_along_best_axis_1e-16_ohm_m2": 28.6, "resistivity_times_mean_free_path_along_worst_axis_1e-16_ohm_m2": 33.4}, "structure": {"cell": {"a": 7.881, "b": 13.648, "c": 7.972, "beta": 109.18}, "sites": [["Ba", "4i", 0.2347, 0, 0.7305], ["Ba", "8j", 0.2475, 0.3376, 0.7297], ["Se", "2a", 0, 0, 0], ["S", "2d", 0, 0.5, 0.5], ["S", "4h", 0, 0.1683, 0.5], ["Br", "4g", 0, 0.3334, 0]], "relaxed_in": "r²SCAN+rVV10", "starting_structure": "a calculated one from the Alexandria database"}, "ground_state": {"method": "r²SCAN+rVV10", "program": "dft", "energy_above_hull_meV_per_atom": 0, "magnetic_order": "none"}, "notes_on_the_results": {"notes": ["The plasma frequency is 3.36 eV along b, 3.25 at 13° from a and 3.05 at 13° from the normal to the ab plane, with a root mean square of 3.22. On their own k-mesh, these sums have 0.33 states per eV and atom at the Fermi level.", "The resistivity times λ is 28.6 × 10⁻¹⁶ Ω m² along b, 30.5 at 7° from a and 33.4 at 7° from the normal to the ab plane, with a harmonic mean of 30.7."]}, "run_times": {"this_property": ["r²SCAN+rVV10 single point with band energies, 5 runs (12 atoms, 5×5×5 k-mesh): from 13 s (bands at 63 k-points) to 43 s (bands at 424 k-points) on 16 vCPUs (Intel Xeon), summing to 2.7 min.", "BoltzTraP2, band interpolation and Boltzmann transport, 3 runs (12 atoms): from 3 s (4 bands, 63 irreducible k-points) to 4 s (5 bands, 424 irreducible k-points) on 4 vCPUs (AMD EPYC), summing to 10 s.", "Together these used 44 vCPU-minutes."]}}